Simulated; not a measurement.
{"formula": "CePd2Sn3", "space_group": "Pbcm", "property": "orbital make-up of the electronic states", "method": {"name": "r²SCAN, with Löwdin's projections of the states", "program": "our DFT code", "known_error": "In our tests on 61 crystals, our DFT code and VASP agreed within 0.05 eV on a centre and 1 point on a share nine times in ten, but another choice of orbitals often changes a share by 10 to 60% of itself, and typically moves a centre by 0.1 eV, or by 0.3 for an early metal's d and 0.7 for a metal's p."}, "notes": ["Our DFT code projects the states on free atoms' orbitals, made orthogonal by Löwdin's method, and our own script averages over energy, so counts and shares are approximate.", "A shell's centre is the mean energy of the middle 80% of its filled states, over all its element's atoms, and its marks are the means around their 10% and 90% points. Its count includes its share of the bonds, so a formally empty shell has one too.", "Energies are from the Fermi level, and states are counted down to −12 eV, or −17 for Ce 5d, Sn 5s and Sn 5p. A shell may have gaps between its marks, so its centre is a mean and needn't be a level. Weight in a distant band can pull a mark far out, and the centre too.", "Densities of states are of both spins, and are converged to about 5%, except beside narrow peaks and in dips. Those at the Fermi level are averaged over about 0.1 eV, so beside a steep edge they take in its tail.", "The rest of the states lies in shells that aren't named, such as most elements' outer s, or in no orbital, as between the atoms. Most metals' empty p shells aren't projected on, so their neighbours' counts and shares take in part of that weight.", "The d shell of Ce is wide enough to take in part of the neighbours' states, so its weight in the filled states and at the Fermi level can be too high.", "These states are calculated without spin–orbit coupling, which would split Ce 4f and Sn 5p.", "The remaining notes are on the crystal's structure and ground state.", "r²SCAN leaves the 4f electron of trivalent Ce at the Fermi level, which can make an insulator a metal. A partly filled 4f shell has several states in r²SCAN, and a calculation can end in one that is up to 0.1 eV per atom above the lowest.", "r²SCAN can give a metal moments that are too large, or that the real one lacks, and can choose the wrong order."], "caution": "The crystal's structure or ground state is in some doubt; see the notes after the results.", "structure": {"cell": {"a": 13.894, "b": 6.31, "c": 6.213}, "sites": [["Ce", "4d", 0.2015, 0.0131, 0.25], ["Pd", "4c", 0.4089, 0.25, 0], ["Pd", "4d", 0.1149, 0.5096, 0.25], ["Sn", "4c", 0.0024, 0.25, 0], ["Sn", "4d", 0.3044, 0.5137, 0.25], ["Sn", "4d", 0.4383, 0.8936, 0.25]], "relaxed_in": "r²SCAN", "starting_structure": "a calculated one from the Materials Project"}, "values": {"filled_shells": {"Ce 5d": {"electrons_per_atom": 2.1, "centre_eV": -2.34, "lower_mark_eV": -6.8, "upper_mark_eV": -0.4}, "Ce 4f": {"electrons_per_atom": 1.2, "centre_eV": -0.44, "lower_mark_eV": -1.4, "upper_mark_eV": -0.2}, "Pd 4d": {"electrons_per_atom": 9.3, "centre_eV": -3.56, "lower_mark_eV": -4.9, "upper_mark_eV": -2.2}, "Sn 5s": {"electrons_per_atom": 1.4, "centre_eV": -7.44, "lower_mark_eV": -9.7, "upper_mark_eV": -2.3}, "Sn 5p": {"electrons_per_atom": 2.6, "centre_eV": -2.96, "lower_mark_eV": -6.6, "upper_mark_eV": -0.6}}, "states_at_the_fermi_level_per_eV_per_atom": 0.41, "mean_states_per_eV_per_atom_in_ranges_from_the_fermi_level": {"−1.5 to 0 eV": 0.64, "−0.3 to 0 eV": 0.47, "0 to 0.3 eV": 0.42, "0 to 1.5 eV": 1.18}, "shares_at_the_fermi_level_percent": {"Sn 5p": 40, "Ce 5d": 20, "Ce 4f": 14, "Pd 4d": 14, "Sn 5s": 6, "the rest": 5}, "states_at_the_fermi_level_per_eV_per_atom_of_its_element": {"Ce 5d": 0.5, "Ce 4f": 0.35, "Pd 4d": 0.17, "Sn 5s": 0.05, "Sn 5p": 0.33}}, "ground_state": {"method": "r²SCAN", "program": "our DFT code", "energy_above_hull_meV_per_atom": 0, "magnetic_order": "antiferromagnetic", "kind_of_order_is_decided_in_this_method": false}, "notes_on_the_results": {"notes": ["Within 1.5 eV of the Fermi level the density of states, per eV and atom and averaged over about 0.1 eV, is highest (3.96) at the upper end of that range. Within 1.5 eV of the Fermi level it is lowest (0.41) at the Fermi level.", "The remaining notes are on the crystal's structure and ground state.", "The magnetic order is undecided, since the lowest states are too close to rank with confidence."]}, "run_times": {"this_property": ["Our DFT code, r²SCAN single point with density of states, with its SCF unconverged (48 atoms, 54 k-points, 330-point k-mesh for the density of states, spin-polarised): 30 min on 16 vCPUs (AMD EPYC).", "Our DFT code, r²SCAN single point with density of states (48 atoms, 54 k-points, 330-point k-mesh for the density of states, spin-polarised): 86 min on 32 vCPUs (AMD EPYC).", "Together these used 54 vCPU-hours."]}}